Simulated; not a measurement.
{"formula": "Ga3AsS3", "space_group": "Cm", "property": "Seebeck coefficient against doping and temperature", "of": {"carriers": "electrons"}, "method": {"name": "Boltzmann equation at a constant relaxation time, on r²SCAN's bands with spin–orbit coupling", "program": "The DFT code and BoltzTraP2 26.3.1", "known_error": "In our only tests with gaps over 1 eV in r²SCAN, on three oxides and TiCoSb, whose gaps reach 2.2 eV, it fell short of all 14 measured coefficients, typically by a third."}, "notes": ["BoltzTraP2 interpolated the bands from 513 k-points that symmetry leaves distinct, and misses further points near the edges by about 1 meV.", "Each mass is that of one parabolic band with as many electrons and the same conductivity or Seebeck coefficient.", "The values without an axis are for grains of all orientations side by side. In so low a symmetry the axes are the conductivity's principal ones, which are found anew at each doping and temperature.", "While one sign of carrier conducts, the coefficient depends on how the relaxation time changes with energy, and not on its length. The second set of values has scattering in proportion to the density of states, which in doped crystals missed measurements by more, nearly always falling short, and sometimes had the wrong sign.", "Doping only moves the Fermi level in the static crystal's bands, which is crude at 10²¹ per cm³. Phonon drag and polarons are left out, and whether the crystal can be so doped or so heated isn't calculated.", "The remaining notes are on the crystal's structure and ground state.", "The gap in r²SCAN is typically 20 to 30% too narrow, by our tests."], "caution": "Some of these results are doubtful; see the notes after them.", "structure": {"cell": {"a": 12.757, "b": 3.783, "c": 6.638, "beta": 99.28}, "sites": [["Ga", "2a", 0, 0, 0], ["Ga", "2a", 0.2238, 0, 0.7624], ["Ga", "2a", 0.4926, 0, 0.4969], ["As", "2a", 0.418, 0, 0.8096], ["S", "2a", 0.1756, 0, 0.0666], ["S", "2a", 0.6749, 0, 0.5527], ["S", "2a", 0.9311, 0, 0.3077]], "relaxed_in": "r²SCAN", "starting_structure": "a calculated one, made by putting other elements into a structure from the Materials Project or the Crystallography Open Database and relaxing it with the learned potential PET-OMat"}, "values": {"net_doping_per_cm3": [1e+18, 1e+19, 1e+20, 1e+21], "seebeck_coefficient_microvolt_per_K": {"300 K": [-294, -129, -64, null], "600 K": [-419, -238, -116, null], "900 K": [-507, -318, -164, null]}, "seebeck_coefficient_with_scattering_by_density_of_states_microvolt_per_K": {"300 K": [-234, -70, -11, null], "600 K": [-324, -138, -32, null], "900 K": [-391, -200, -61, null]}, "seebeck_coefficient_by_axis_microvolt_per_K": {"best conducting": {"300 K": [-297, -133, -73, null], "600 K": [-431, -251, -128, null], "900 K": [-523, -333, -176, null]}, "second": {"300 K": [-294, -129, -63, null], "600 K": [-418, -236, -113, null], "900 K": [-504, -313, -159, null]}, "third": {"300 K": [-285, -116, -29, null], "600 K": [-386, -201, -66, null], "900 K": [-457, -267, -117, null]}}, "conductivity_over_relaxation_time_1e18_per_ohm_m_s": {"300 K": [0.14, 1.3, 9.5, null], "600 K": [0.12, 1.1, 9.0, null], "900 K": [0.1, 0.99, 8.4, null]}, "conductivity_over_relaxation_time_by_axis_1e18_per_ohm_m_s": {"best conducting": {"300 K": [0.18, 1.7, 14, null], "600 K": [0.16, 1.6, 14, null], "900 K": [0.15, 1.4, 13, null]}, "second": {"300 K": [0.17, 1.6, 11, null], "600 K": [0.14, 1.4, 11, null], "900 K": [0.12, 1.2, 9.9, null]}, "third": {"300 K": [0.072, 0.63, 3.0, null], "600 K": [0.053, 0.48, 2.5, null], "900 K": [0.037, 0.35, 2.2, null]}}, "undoped_seebeck_coefficient_microvolt_per_K": {"900 K": -372}, "undoped_seebeck_coefficient_with_scattering_by_density_of_states_microvolt_per_K": {"900 K": -651}, "undoped_seebeck_coefficient_by_axis_microvolt_per_K": {"best conducting": {"900 K": -148}, "second": {"900 K": -763}, "third": {"900 K": -454}}, "undoped_conductivity_over_relaxation_time_1e18_per_ohm_m_s": {"900 K": 0.0041}, "undoped_conductivity_over_relaxation_time_by_axis_1e18_per_ohm_m_s": {"best conducting": {"900 K": 0.0071}, "second": {"900 K": 0.0038}, "third": {"900 K": 0.0014}}, "undoped_carriers_of_each_sign_per_cm3": {"900 K": 3e+16}, "fermi_level_above_the_conduction_band_bottom_eV": {"300 K": [-0.02, 0.07, 0.24, null], "600 K": [-0.11, 0.03, 0.22, null], "900 K": [-0.23, -0.05, 0.18, null]}, "conductivity_mass_in_electron_masses": {"300 K": [0.2, 0.22, 0.3, null], "600 K": [0.24, 0.25, 0.31, null], "900 K": [0.28, 0.28, 0.33, null]}, "seebeck_mass_in_electron_masses": {"300 K": [0.21, 0.23, 0.47, null], "600 K": [0.28, 0.31, 0.47, null], "900 K": [0.37, 0.39, 0.5, null]}, "highest_power_factor_over_relaxation_time_1e10_W_per_m_K2_s": {"300 K": 4.0, "600 K": 15, "900 K": 35}, "doping_at_that_power_factor_per_cm3": {"300 K": 1e+20, "600 K": 6e+20, "900 K": 7e+20}, "seebeck_coefficient_at_that_power_factor_microvolt_per_K": {"300 K": -62, "600 K": -62, "900 K": -91}, "with_a_coefficient_of_at_least_100_microvolt_per_K": {"highest_power_factor_over_relaxation_time_1e10_W_per_m_K2_s": {"300 K": 2.4, "600 K": 12, "900 K": 30}, "doping_at_that_power_factor_per_cm3": {"300 K": 2e+19, "600 K": 1e+20, "900 K": 4e+20}, "seebeck_coefficient_at_that_power_factor_microvolt_per_K": {"300 K": -101, "600 K": -102, "900 K": -101}}, "gap_of_these_bands_eV": 1.21}, "ground_state": {"method": "r²SCAN", "program": "dft", "energy_above_hull_meV_per_atom": 22, "magnetic_order": "none"}, "notes_on_the_results": {"notes": ["The bands have a gap of 1.21 eV, against a gap of 1.22 eV without spin–orbit coupling.", "Within 0.3 eV of their bottom, the conduction bands have minima at Γ (one valley) and at the zone-boundary point k = (1, 0, 0) (one valley, 0.15 eV higher). Here k is in the reciprocal axes of the conventional cell. Valleys with a barrier of under 15 meV between them count as one.", "The undoped values hang on the gap, and the coefficient above all on the assumption that electrons and holes have the same relaxation time. At 900 K they hold only for a perfect crystal, since a real one's defects can outnumber so few carriers. At 300 and 600 K the gap is too wide for the sums to give them.", "A null Seebeck coefficient at one doping is where the Fermi level would lie over 0.5 eV beyond the gap, which wasn't calculated.", "The highest power factor is sought among the dopings of 10¹⁷ to 10²¹ per cm³ that give the coefficient the carriers' own sign, and leave the Fermi level within 0.5 eV of the gap. At 600 and 900 K it is still rising at one of those limits. At 300, 600 and 900 K its coefficient is under 100 μV/K in size, so the carriers' own conduction of heat would leave a poor thermoelectric."]}, "run_times": {"this_property": ["r²SCAN+SOC single point with band energies, 4 runs (7 atoms, 72 k-points): from 10 s (bands at 25 k-points) to 41 s (bands at 253 k-points) on 16 vCPUs, summing to 98 s.", "BoltzTraP2, band interpolation and Boltzmann transport (7 atoms, 14 bands, 513 irreducible k-points): 38 s on 4 vCPUs (AMD EPYC).", "BoltzTraP2, band interpolation and search for valleys (7 atoms, 14 bands, 513 irreducible k-points): 27 s on 4 vCPUs (AMD EPYC).", "Together these used 30 vCPU-minutes."]}}